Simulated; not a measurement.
{"formula": "Ge(TeO3)2", "space_group": "P2_1/c", "property": "relaxed structure and formation energy", "method": {"name": "r²SCAN", "program": "our DFT code", "known_error": "On oxides and halides in our tests, it missed measured formation enthalpies by 0.07 eV per atom and volumes by 1% on average. Its competing phases and elements may have used any of our builds. Put on one zero, their energies agreed within 0.13 meV per atom in nine of ten, but about one magnetic run in fifty ended in another state."}, "notes": ["A learned potential took the relaxation's first steps, and DFT finished it. No distortion of lower symmetry was looked for, except any that an order of spins or orbitals brings, so the crystal may be unstable against one.", "The values with spin–orbit coupling rest on a further run, with no atom moved. All the others leave it out. In our tests on six compounds, our DFT code and VASP differed by 0.01 eV per atom on average in the coupling's effect on the formation energy.", "The hull is built from a list of measured and predicted phases of these elements, in the same method. Most of those were relaxed by a learned potential and then loosely by DFT, which in a few left the potential's cell as it was.", "A label such as O1 counts that element's sites, in the structure's order.", "The formation energy is relative to diamond Ge, trigonal Te and O₂ molecules.", "Our list of phases has no other structure of this formula, so none was compared.", "The gap in r²SCAN is typically 20 to 30% too narrow, by our tests."], "structure": {"cell": {"a": 5.249, "b": 7.129, "c": 8.955, "beta": 124.51}, "sites": [["Ge", "2a", 0, 0, 0], ["Te", "4e", 0.3, 0.1565, 0.7804], ["O", "4e", 0.1867, 0.0877, 0.2383], ["O", "4e", 0.2742, 0.7076, 0.588], ["O", "4e", 0.2882, 0.1477, 0.9887]], "relaxed_in": "r²SCAN", "before_relaxation": {"source": "a measured one from the Crystallography Open Database", "space_group": "P2_1/c", "cell": {"a": 5.22, "b": 6.973, "c": 8.871, "beta": 124.37}, "sites": [["Ge", "2a", 0, 0, 0], ["Te", "4e", 0.3045, 0.1576, 0.7829], ["O", "4e", 0.1842, 0.0844, 0.2402], ["O", "4e", 0.2698, 0.7115, 0.5856], ["O", "4e", 0.2953, 0.1473, 0.9941]]}}, "values": {"formation_energy_eV_per_atom": -1.324, "energy_above_hull_meV_per_atom": 0, "cohesive_energy_eV_per_atom": 4.15, "band_gap_eV": 4.48, "gap_is_direct": false, "least_direct_gap_eV": 4.53, "density_g_per_cm3": 5.1, "volume_Å3_per_atom": 15.34, "magnetic_order": "none", "formation_energy_with_spin_orbit_eV_per_atom": -1.312, "band_gap_with_spin_orbit_eV": 4.39, "least_direct_gap_with_spin_orbit_eV": 4.46, "dimensions_of_bonding": 3, "is_polar": false, "nearest_neighbours_Å": {"Ge–O": 1.88, "Te–O": 1.88}, "neighbours": {"Ge": "6 O (2 at 1.88, 2 at 1.89 and 2 at 1.90 Å) [GeO₆ octahedron]", "Te": "3 O (1 at 1.88, 1 at 1.89 and 1 at 1.90 Å) [TeO₃ trigonal pyramid]", "O1": "1 Ge at 1.88 Å and 1 Te at 1.89 Å (Ge–O–Te 117°)", "O2": "1 Te at 1.88 Å and 1 Ge at 1.90 Å (Te–O–Ge 118°)", "O3": "1 Ge at 1.89 Å and 1 Te at 1.90 Å (Ge–O–Te 123°)"}, "lowest_mixture_of_other_formulas": [{"formula": "TeO2", "space_group": "P4_32_12", "share_of_atoms": 0.667, "formation_energy_eV_per_atom": -1.056, "structure_is_from": "the Materials Project"}, {"formula": "GeO2", "space_group": "P4_2/mnm", "share_of_atoms": 0.333, "formation_energy_eV_per_atom": -1.818, "structure_is_from": "the Materials Project"}], "energy_above_that_mixture_meV_per_atom": -13}, "measured": ["Measured at an unlisted temperature: a = 5.220 Å, b = 6.973 Å, c = 8.871 Å and β = 124.37° (Acta Crystallographica C, 2009; COD 2017124). The relaxed volume is 3.6% larger. In the measured cell, the relaxed fractional coordinates put every atom within 0.05 Å of its measured place.", "Measured: volume 14.81 Å³/atom (293 K, diffraction)."], "notes_on_the_results": {"notes": ["Through its 6 O, Ge shares corners with 6 Te. Through its 3 O, Te shares corners with 3 Ge.", "The relaxed crystal is itself among the listed phases, one from the Materials Project, and the Materials Project or the COD lists a sample in its space group.", "No moments survive from a start with parallel spins.", "The band gap is indirect, from a point near k = (0, 0.33, 0) to a point near k = (0.21, 0.03, −0.04). The least direct gap lies at a point near k = (0.14, 0.29, −0.07). Here k is in the reciprocal axes of the conventional cell."]}, "run_times": {"relaxation_and_ground_state": ["Our DFT code, r²SCAN single point, 3 runs (18 atoms): from 6 s (24 k-points) to 16 s (144 k-points) on 4 vCPUs, summing to 36 s.", "Our DFT code, r²SCAN relaxation (18 atoms, 36 k-points, 6 steps): 14 s on 4 vCPUs (Intel Xeon 6975P-C).", "Our DFT code, r²SCAN single point with band energies, 2 runs (18 atoms, 36 k-points): 6 s (bands at 46 k-points) and 9 s (bands at 101 k-points) on 16 vCPUs (AMD EPYC).", "Our DFT code, r²SCAN single point with band energies (18 atoms, 36 k-points, bands at 10 k-points): 7 s on 4 vCPUs (AMD EPYC).", "Our DFT code, r²SCAN+SOC single point with band energies (18 atoms, 24 k-points, bands at 15 k-points): 13 s on 16 vCPUs (AMD EPYC).", "Together these used 11 vCPU-minutes."]}}